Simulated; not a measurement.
{"fragment": "CHCCHCHCC", "formula": "C6H3", "face": "Rh(100)", "about": "Part of a network of reactions for the thermal atomic layer deposition of Rh on itself. The slab was cut from the crystal at rev-vdW-DF2's lattice (a = 3.811 Å), and is 7.6 Å thick, with its lowest 60% of atoms held. In rev-vdW-DF2 its surface energy is 14% above that of the lowest face that was tried, (111). In rev-vdW-DF2's tests of this slab with Cl, CO and an adatom, a finer k-mesh than the energies' moved an energy of adsorption by up to 0.01 eV (0.6%), a wider cell (where the site was the same) by 0.007 eV (0.4%), and more held layers by 0.02 eV (1.1%), where the percentages are of those energies' mean size.", "method": "Plane-wave PAW DFT. rev-vdW-DF2 made the structures and vibrations, from starts that learned potentials proposed, and r²SCAN+rVV10, optB88-vdW and RPBE are single points on those structures. optB88-vdW is close kin to rev-vdW-DF2, so their agreement shows little, and RPBE has no dispersion, so it binds large fragments too weakly. A star marks what is adsorbed. Each fragment is alone in its cell on a clean face, where a film that grows is crowded and rough. Energies are electronic, with no zero-point energy unless they say so. The slab is Rh80, with its lowest 48 atoms held, in a cell of 1.16 nm² by 25 Å, with a dipole correction. Its k-mesh is 2×2 shifted for structures and 3×3 for energies, which are extrapolated from a Gaussian smearing of 0.2 eV. Each energy had a search for lower electronic states. rev-vdW-DF2's also tested for a magnet, and the other methods have spin only where it found one. Free molecules and solids were relaxed in rev-vdW-DF2 too, in cells and meshes of their own, and each method has one cutoff for them and the slab. Atoms count as bonded within 1.22 times the sum of their covalent radii plus 0.1 Å, and hollows of different stacking aren't told apart. Wavenumbers are with the slab held still, so by the reduced mass the stretch of a bond to one of its atoms is too low, by up to about half where that atom is much the lighter.", "search": "The learned potential PET-MAD relaxed 112 starts, which were made by docking it at random sites. It then tried 96 changes to the lowest. Another learned potential relaxed 144 more starts. DFT relaxed 4 of the proposed structures.", "known_errors": ["Against 9 binding energies of H, O and small molecules on Ru, Rh and Ir, derived from measurements, the mean absolute error was 0.33 eV (29% of the mean size) in rev-vdW-DF2, 0.49 (43%) in r²SCAN+rVV10, 0.33 (29%) in optB88-vdW and 0.29 (25%) in RPBE. In rev-vdW-DF2, all of them were too strong. RPBE's error is mostly that of NH₃ and two alkanes, which it binds too weakly or not at all. In rev-vdW-DF2, 7 differences between them of over 0.2 eV (0.61 on average) were 25% off, and 100% had the right sign. So rev-vdW-DF2 missed our pass mark (0.2 eV and 25%, with differences under 50% off and 85% right in sign). Trends between faces are barely tested. No measured case had a halogen, a precursor or a large ligand, or was on Mo or a compound.", "A random 75 early fragments were searched again, about three times as hard and from another seed. In rev-vdW-DF2 that found a state over 0.1 eV lower (3% of a mean formation energy) in 6 of them, by at most 0.8 eV. The larger ones among them had had about 50 to 65 starts on PET-MAD, where later ones have 112."], "first_starts_that_became_something_else_on_PET-MAD": {"CCCHCHCC* + H*": 3, "CCCHCCC* + 2 H*": 1}, "formation_energy_eV": {"reaction": "6 CH4(g) → CHCCHCHCC* + 10.5 H2(g)", "rev-vdW-DF2": 5.33, "r²SCAN+rVV10": 5.84, "optB88-vdW": 5.55, "RPBE": 7.54, "range": "2.21 eV, 36% of their mean size (0.51 eV without RPBE)", "signs": "agree"}, "in_rev-vdW-DF2": {"bonded": "C to 4 Rh; C to 2 Rh (×3); C to 1 Rh (×2)", "bonds_to_the_slab_Å": {"C1–Rh(s)": [2.03, 2.06, 2.27, 2.32], "C2–Rh(s)": [2.0, 2.12], "C3–Rh(s)": [2.28], "C5–Rh(s)": [2.22], "C7–Rh(s)": [2.0, 2.09], "C8–Rh(s)": [2.07, 2.11]}, "own_bonds_Å": {"C1–C2": 1.4, "C2–C3": 1.43, "C3–H4": 1.1, "C3–C5": 1.46, "C5–H6": 1.1, "C5–C7": 1.44, "C7–C8": 1.44, "C8–H9": 1.1}, "bader_charge_e": -0.87, "bader_charges_e": {"C1": -0.33, "C2": -0.23, "C3": -0.02, "H4": 0.07, "C5": -0.05, "H6": 0.05, "C7": -0.2, "C8": -0.22, "H9": 0.07}, "work_function_eV": {"clean": 5.37, "with_it": 4.88}, "d_band_centre_of_the_bonded_atoms_when_clean_eV": -1.69, "largest_move_of_a_slab_atom_Å": 0.16, "wavenumbers_cm-1": "179 238 286 318 354 365 395 418 458 473 495 561 668 688 792 859 875 1001 1036 1129 1238 1292 1375 1417 2938 3008 3031", "poses_and_their_eV_above_it_on_the_structures_mesh": [["C to 4 Rh; C to 2 Rh (×3); C to 1 Rh (×2)", 0.0], ["C to 4 Rh; C to 2 Rh (×3); C to 1 Rh (×2)", 0.2], ["C to 4 Rh; C to 2 Rh (×3)", 0.21], ["C to 4 Rh; C to 2 Rh (×3)", 0.29]], "structure_Å": "C1 0.00 0.00 1.04; C2 -0.04 -1.31 1.53; C3 0.86 -2.22 2.16; H4 1.57 -1.78 2.87; C5 0.85 -3.67 2.15; H6 1.55 -4.12 2.87; C7 -0.01 -4.59 1.45; C8 -0.02 -6.02 1.49; H9 -0.01 -6.56 2.46; Rh(s) 1.50 -1.49 0.09; Rh(s) 1.37 1.21 0.10; Rh(s) -1.39 -1.50 0.06; Rh(s) -1.33 1.21 0.09; Rh(s) 1.51 -4.14 0.08; Rh(s) -1.36 -4.16 0.04; Rh(s) 1.34 -6.83 0.10; Rh(s) -1.30 -6.84 0.09"}, "run_times": ["a search for a fragment's poses with the learned potential PET-MAD (89 atoms): 770 s on 16 vCPUs (Intel Xeon).", "relaxations with a learned potential, and not DFT (89 atoms): 15 s on one shared H100.", "rev-vdW-DF2 relaxation of a slab, 5 runs (80 to 89 atoms): 67 to 480 s each on 16 vCPUs (AMD EPYC, Intel Xeon).", "rev-vdW-DF2 single point on a slab, with a search for lower electronic states, 3 runs (80 to 89 atoms): 36 to 762 s each on 16 vCPUs (AMD EPYC, Intel Xeon).", "r²SCAN+rVV10 single point on a slab, with a search for lower electronic states, 2 runs (80 to 89 atoms): 157 to 236 s each on 16 vCPUs (AMD EPYC).", "optB88-vdW single point on a slab, with a search for lower electronic states, 2 runs (80 to 89 atoms): 67 to 129 s each on 16 vCPUs (AMD EPYC, Intel Xeon).", "RPBE single point on a slab, with a search for lower electronic states, 2 runs (80 to 89 atoms): 65 to 153 s each on 16 vCPUs (Intel Xeon).", "rev-vdW-DF2 force constants of an adsorbate by finite differences in the DFT code, 2 runs (89 atoms): 830 to 1,027 s each on 16 vCPUs (Intel Xeon)."]}